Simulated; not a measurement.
{"formula": "BaMgHF3", "space_group": "Cmcm", "property": "spin–orbit splittings at the band edges", "method": {"name": "r²SCAN with spin–orbit coupling", "program": "dft", "known_error": "In our tests on 11 semiconductors with no atom heavier than tellurium, r²SCAN's split-off energies were typically 5% under the measured ones (in Carrier and Wei, arXiv:cond-mat/0403409), while its gaps are usually too narrow, and its spin splittings have had only one test against measurement (Sakano et al., arXiv:1205.3005)."}, "notes": ["The bands, and so the gap, were made self-consistent with spin–orbit coupling, with no atom moved.", "The crystal has an inversion, which with time reversal keeps every level twofold, so no band's spins are split.", "Coordinates of k are in the reciprocal axes of the conventional cell.", "The remaining notes are on the crystal's structure and ground state.", "The gap of a halide in r²SCAN is typically 25 to 35% too narrow, by our tests."], "structure": {"cell": {"a": 4.179, "b": 14.165, "c": 5.725}, "sites": [["Ba", "4c", 0, 0.355, 0.25], ["Mg", "4c", 0, 0.0875, 0.25], ["H", "4a", 0, 0, 0], ["F", "4c", 0, 0.5819, 0.25], ["F", "8f", 0, 0.1854, 0.0129]], "relaxed_in": "r²SCAN", "starting_structure": "a calculated one, made by putting other elements into a structure from the Materials Project or the Crystallography Open Database and relaxing it with the learned potential PET-OMat"}, "values": {"r²SCAN_gap_without_the_coupling_eV": 5.34, "r²SCAN_gap_with_the_coupling_eV": 5.34, "valence_top_at": "Γ", "conduction_bottom_at": "near k = (0.33, 1, 0)", "valence_spin_splitting_meV": 0, "valence_spin_splitting_coefficient_α_eV_Å": 0, "conduction_spin_splitting_meV": 0, "conduction_spin_splitting_coefficient_α_eV_Å": 0}, "ground_state": {"method": "r²SCAN", "program": "dft", "energy_above_hull_meV_per_atom": 23, "magnetic_order": "none"}, "notes_on_the_results": {"notes": ["Without the coupling, neither edge is a threefold level that lies clear of the other bands, so no split-off energy is given."]}, "run_times": {"this_property": ["r²SCAN+SOC single point with band energies (12 atoms, 48 k-points, with a search for the band edges over many further k-points): 11 s on 16 vCPUs (Intel Xeon)."]}}